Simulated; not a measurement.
{"step": "Rh(Me-amd)* → Rh* + Me-amd*", "abbreviations": {"Me-amd": "N,N'-dimethylacetamidinate, C4H9N2"}, "face": "MnP-type RhSi(011)", "about": "Part of a network of reactions for the thermal atomic layer deposition of RhSi on itself. The slab was cut from the crystal at rev-vdW-DF2's lattice (a = 5.570, b = 3.107, c = 6.393 Å), and is 7.0 Å thick, with its lowest 50% of atoms held and Si outermost. In rev-vdW-DF2 it had the lowest surface energy of 38 endings of 9 low-index faces that aren't polar, each in its smallest cell, at chemical potentials midway between those of the film's equilibria with its two neighbouring solids. In rev-vdW-DF2's tests of this slab with Cl, CO and an adatom, a finer k-mesh than the energies' moved an energy of adsorption by up to 0.02 eV (1.2%), and more held layers by 0.05 eV (3.8%), where the percentages are of those energies' mean size. The film is taken to be this form of the crystal, though it may grow in another, or be amorphous.", "method": "Plane-wave PAW DFT in our DFT code. rev-vdW-DF2 made the structures and vibrations, from starts that learned potentials proposed, and r²SCAN+rVV10, optB88-vdW and RPBE are single points on those structures. optB88-vdW is close kin to rev-vdW-DF2, so their agreement shows little, and RPBE has no dispersion, so it binds large fragments too weakly. A star marks what is adsorbed. Each fragment is alone in its cell on a clean face, where a film that grows is crowded and rough. Energies are electronic, with no zero-point energy unless they say so. The slab is Rh48Si48, with its lowest 48 atoms held, in a cell of 1.58 nm² by 25 Å, with a dipole correction. Its k-mesh is 2×2 shifted for structures and 2×2 shifted for energies, which are extrapolated from a Gaussian smearing of 0.2 eV. Each energy had a search for lower electronic states. rev-vdW-DF2's also tested for a magnet, and the other methods have spin only where it found one. Wavenumbers are with the slab held still, so by the reduced mass the stretch of a bond to one of its atoms is too low, by up to about half where that atom is much the lighter. Reactants and products are each at their lowest found, and apart, from runs that aren't among those timed here. Atoms count as bonded within 1.22 times the sum of their covalent radii plus 0.1 Å, and hollows of different stacking aren't told apart.", "search": "The learned potential PET-MAD began 32 scans, and refined the lowest, which it also tried at 24 other places. Another learned potential climbed from 32 copies of the lowest tops. DFT tried 2 of the lowest paths, and a lower one may exist. Moves between sites and conformers are taken to be faster than the step. One calculator jumped between all these structures, which is the likely cause of any warning on its trajectory's energy.", "known_errors": ["Against 15 barriers of small molecules on Ru, Rh, Ir and NiAl, derived from measurements (three are those of functionals that match molecular beams, one of them RPBE), the mean absolute error was 0.41 eV (46% of the mean size) in rev-vdW-DF2, 0.50 (55%) in r²SCAN+rVV10, 0.35 (39%) in optB88-vdW and 0.16 (18%) in RPBE. On average rev-vdW-DF2 put the 7 from the gas 0.56 eV (77%) too low, the 5 splittings on the surface 0.29 eV (31%) too low and the 3 recombinations 0.28 eV (22%) too high. In rev-vdW-DF2, 29 differences between them of over 0.2 eV (0.87 on average) were 58% off, and 86% had the right sign. So rev-vdW-DF2 missed our pass mark (0.2 eV and 25%, with differences under 50% off and 85% right in sign). RPBE met it. Trends between faces are barely tested. No measured case had a halogen, a precursor or a large ligand, or was on Mo or a silicide.", "In all 26 whole reactions that were checked against tabulated enthalpies (of metal halides, carbonyls and RuO₄), all four methods put the way from the gaseous precursor to the film too far uphill, by a mean 1.6 to 1.9 eV a molecule (47% to 57% of the mean size). Their spread doesn't show this error, and how it's shared among the steps is unknown.", "A random 162 steps were searched again on PET-MAD alone, about three times as hard and from another seed. In rev-vdW-DF2 its top was over 0.1 eV lower (about 14% of a typical barrier) in 24, and that much higher in 11. Only 10 of the lower ones were converged saddles that lead to the products, and those were at most 0.5 eV lower.", "As a test of the program alone, VASP made r²SCAN+rVV10 single points on the same structures for 1099 steps of smaller fragments without spin. Its barriers differed from our DFT code's by a mean 0.004 eV (0.6% of their mean size), and by at most 0.03."], "outcome": "The top is a saddle that was converged on DFT's forces, with a negative curvature along its mode. DFT relaxations from its two sides gave the structures before and after it. Those could stop at 0.05 eV/Å, so either may be a shelf and no true minimum.", "top_above_the_reactants_eV": {"rev-vdW-DF2": 0.69, "r²SCAN+rVV10": 0.75, "optB88-vdW": 0.71, "RPBE": 0.81, "range": "0.12 eV, 16% of their mean size (0.06 eV without RPBE)"}, "reaction_energy_eV": {"rev-vdW-DF2": 0.3, "r²SCAN+rVV10": 0.35, "optB88-vdW": 0.27, "RPBE": 0.14, "range": "0.21 eV, 79% of their mean size (0.08 eV without RPBE)", "signs": "agree"}, "rates": {"about": "By transition-state theory, at kT/h over the highest in free energy of the top and the two sides, with no tunnelling, diffusion or count of equivalent paths. Where two fragments meet, a constant is per site, and is to be multiplied by both coverages. The adsorbate's atoms vibrate harmonically on a rigid slab, with imaginary modes and those under 50 cm⁻¹ raised to that, which understates the entropy of what is loosely bound.", "°C": [200, 300, 400], "forward": {"rev-vdW-DF2_zero_point_change_to_the_top_eV": -0.01, "rev-vdW-DF2_prefactor_over_the_top_at_300_°C_per_s": "1.6e+12", "log10_rate_constant_per_s": {"rev-vdW-DF2": [5.0, 6.3, 7.2], "r²SCAN+rVV10": [4.4, 5.8, 6.7], "optB88-vdW": [4.7, 6.1, 7.0], "RPBE": [3.7, 5.2, 6.3], "range": [1.3, 1.1, 0.9], "range_without_RPBE": [0.6, 0.5, 0.5]}}, "backward": {"rev-vdW-DF2_zero_point_change_to_the_top_eV": -0.03, "rev-vdW-DF2_prefactor_over_the_top_at_300_°C_per_s": "2.3e+12", "log10_rate_constant_per_s": {"rev-vdW-DF2": [8.5, 9.2, 9.7], "r²SCAN+rVV10": [8.4, 9.1, 9.6], "optB88-vdW": [7.9, 8.7, 9.3], "RPBE": [5.4, 6.7, 7.5], "range": [3.1, 2.5, 2.2], "range_without_RPBE": [0.6, 0.5, 0.4]}}}, "in_rev-vdW-DF2": {"apart": {"Rh(Me-amd)*": "Rh to 4 Rh and 2 Si; N to 1 Si", "Rh*": "Rh to 4 Rh and 2 Si", "Me-amd*": "N to 1 Si (×2)"}, "along_the_path": {"before": {"eV_against_the_top_on_the_structures_mesh": -0.67, "parting_Rh1–N6_Å": 2.1, "bonded": "Rh to 4 Rh and 2 Si; N to 1 Si"}, "top": {"eV_against_the_top_on_the_structures_mesh": 0.0, "parting_Rh1–N6_Å": 3.16, "bonded": "Rh to 4 Rh and 2 Si; N to 1 Rh and 1 Si; N to 1 Si"}, "after": {"eV_against_the_top_on_the_structures_mesh": -0.02, "parting_Rh1–N6_Å": 3.43, "bonded": "Rh to 4 Rh and 2 Si; N to 1 Rh and 1 Si; N to 1 Si"}}, "at_the_top": {"bonds_to_the_slab_Å": {"Rh1–Si(s)": [2.21, 2.33], "Rh1–Rh(s)": [2.64, 2.72, 2.86, 2.91], "N6–Rh(s)": [2.25], "N6–Si(s)": [2.27], "N12–Si(s)": [1.84]}, "own_bonds_Å": {"C2–N6": 1.48, "N6–C7": 1.36, "C7–C8": 1.5, "C7–N12": 1.33, "N12–C13": 1.47}, "bader_charge_e": -1.3, "bader_charges_e": {"Rh1": -0.66, "C2": 0.3, "N6": -1.12, "C7": 0.98, "C8": 0.02, "N12": -1.39, "C13": 0.31}, "work_function_eV": {"clean": 4.84, "with_it": 3.78}, "d_band_centre_of_the_bonded_atoms_when_clean_eV": -2.06, "largest_move_of_a_slab_atom_Å": 0.37, "wavenumbers_cm-1": "71i 65 90 103 115 128 155 158 195 197 225 232 267 312 354 396 514 564 608 814 943 1001 1015 1081 1087 1112 1128 1148 1330 1358 1373 1403 1413 1421 1430 1432 1450 1455 1495 2902 2926 2948 2973 2998 3002 3008 3012 3084", "structure_Å": "Rh1 0.00 0.00 0.84; C2 2.50 1.96 2.32; H3 2.24 2.70 1.56; H4 3.26 2.39 2.98; H5 1.58 1.74 2.90; N6 2.97 0.74 1.64; C7 3.40 -0.28 2.43; C8 3.79 0.00 3.85; H9 4.60 0.75 3.87; H10 2.94 0.44 4.40; H11 4.12 -0.89 4.38; N12 3.53 -1.51 1.93; C13 4.16 -2.60 2.69; H14 4.23 -3.47 2.03; H15 5.17 -2.33 3.02; H16 3.54 -2.88 3.56; Si(s) 0.14 -0.07 -1.48; Rh(s) 0.31 2.31 -0.82; Rh(s) 0.84 -2.30 -0.73; Rh(s) -1.82 -1.30 -0.57; Rh(s) 2.37 0.29 -0.48; Si(s) -1.77 1.23 0.31; Si(s) 4.44 1.41 0.05; Si(s) 3.11 -1.85 0.17"}}, "run_times": ["a search for a fragment's poses with the learned potential PET-MAD (112 atoms): 1,190 s on 16 vCPUs (AMD EPYC).", "a search for a step's saddles with the learned potential PET-MAD (112 atoms): 1,150 s on 16 vCPUs (Intel Xeon).", "rev-vdW-DF2 search for a saddle and its ends in our DFT code, with the learned potential PET-MAD choosing the steps (112 atoms): 1,211 s on 16 vCPUs (Intel Xeon).", "rev-vdW-DF2 relaxation of a slab in our DFT code (96 atoms): 34 s on 16 vCPUs (AMD EPYC).", "rev-vdW-DF2 single point on a slab in our DFT code, with a search for lower electronic states, 3 runs (96 to 112 atoms): 30 to 343 s each on 16 vCPUs (AMD EPYC).", "r²SCAN+rVV10 single point on a slab in our DFT code, with a search for lower electronic states, 2 runs (96 to 112 atoms): 138 to 247 s each on 16 vCPUs (AMD EPYC, Intel Xeon).", "optB88-vdW single point on a slab in our DFT code, with a search for lower electronic states, 2 runs (96 to 112 atoms): 26 to 54 s each on 16 vCPUs (AMD EPYC).", "RPBE single point on a slab in our DFT code, with a search for lower electronic states, 2 runs (96 to 112 atoms): 19 to 43 s each on 16 vCPUs (AMD EPYC, Intel Xeon).", "searches for saddles and their ends with a learned potential, and not DFT (112 atoms): 14 s on one shared H100.", "rev-vdW-DF2 force constants of an adsorbate by finite differences in our DFT code, 3 runs (112 atoms): 672 to 1,486 s each on 16 vCPUs (AMD EPYC, Intel Xeon)."]}